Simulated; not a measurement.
{"material": "amorphous Hf₅₀Y₃₃Zr₁₇ oxynitride with 22% N", "nominal_atomic_percent": {"Hf": 18.85, "N": 13.71, "O": 48.6, "Y": 12.44, "Zr": 6.41}, "how_its_cells_were_made": "The learned potential PET-MAD-S 1.6 cooled 6 melts of about 100 atoms (starting temperature 4400 to 4500 K) at 98 to 99 K/ps, with its pressure corrected to DFT's, to 45% of their starting temperature, and then to 300 K in a few ps. VASP, in r²SCAN+rVV10 without spin, then relaxed each glass's atoms and volume at 0 K. Springs kept the hot anions from pairing. So fast a quench leaves more disorder than a real glass has, and the composition may really crystallise or unmix.", "cell": "Number 1 of 6. One cell's values scatter about the glass's.", "atoms_in_the_cell": {"Hf": 19, "N": 14, "O": 49, "Y": 12, "Zr": 7}, "structure": {"method": "A learned potential's quench, last relaxed in r²SCAN+rVV10 by our DFT code.", "cubic_cell_side_angstrom": 11.127, "positions_angstrom": {"Hf": [[3.41, 2.19, 7.8], [8.14, 5.52, 1.33], [6.13, 5.39, 3.75], [3.2, 6.12, 7.87], [5.87, 2.68, 2.28], [0.89, 1.03, 6.03], [0.13, 1.28, 2.25], [10.01, 8.91, 1.23], [0.44, 5.44, 2.06], [0.81, 7.45, 6.63], [2.5, 3.19, 1.51], [6.79, 8.5, 1.66], [9.18, 11.12, 10.14], [0.91, 9.29, 3.83], [6.56, 10.88, 8.21], [6.37, 7.59, 6.54], [0.8, 4.23, 6.9], [9.46, 9.67, 6.96], [8.1, 0.78, 1.88]], "N": [[6.39, 6.58, 2.16], [10.6, 9.7, 10.58], [2.23, 4.83, 2.85], [6.85, 1.89, 0.58], [10.74, 3.8, 8.45], [8.19, 3.87, 8.36], [11.12, 10.28, 2.37], [8.37, 9.85, 8.69], [1.78, 10.76, 4.92], [8.03, 8.68, 5.93], [2.04, 0.57, 7.59], [7.26, 5.98, 5.27], [6.72, 1.2, 3.42], [7.39, 4.06, 2.63]], "O": [[10.92, 3.44, 2.4], [0.92, 7.19, 3.35], [5.12, 3.45, 4.01], [7.13, 0.21, 6.3], [5.37, 10.87, 9.99], [2.83, 9.01, 3.24], [9.62, 5.75, 2.84], [4.83, 0.69, 7.47], [10.51, 1.24, 9.22], [3.92, 6.7, 9.58], [10.43, 5.89, 6.44], [0.16, 7.34, 0.75], [7.58, 6.5, 8.01], [5.57, 9.78, 2.53], [6.88, 5.26, 10.77], [7.83, 1.3, 9.0], [2.65, 4.17, 8.08], [3.1, 1.71, 9.78], [4.41, 3.84, 1.06], [9.69, 1.34, 0.67], [9.11, 4.19, 0.08], [8.49, 7.53, 0.73], [3.49, 7.23, 1.15], [7.73, 2.88, 5.87], [5.5, 3.03, 9.41], [4.13, 1.41, 1.47], [8.35, 8.88, 3.05], [2.15, 9.26, 9.9], [9.77, 6.91, 9.62], [1.26, 4.47, 0.41], [4.82, 3.13, 6.5], [2.06, 2.75, 6.06], [10.99, 8.71, 7.92], [4.64, 0.28, 4.86], [9.49, 1.38, 3.3], [1.99, 1.83, 3.02], [1.1, 6.46, 8.45], [4.96, 6.05, 7.02], [10.12, 0.41, 6.58], [2.69, 8.08, 6.99], [8.18, 10.21, 0.72], [10.61, 2.94, 5.89], [1.95, 5.71, 6.0], [5.97, 8.08, 10.98], [5.78, 8.9, 8.19], [5.22, 8.81, 5.48], [10.78, 8.59, 5.34], [4.28, 6.07, 4.23], [1.2, 1.68, 0.51]], "Y": [[4.29, 8.84, 9.91], [7.75, 7.88, 9.68], [3.22, 4.19, 4.78], [10.89, 3.11, 10.66], [1.37, 0.2, 9.73], [6.73, 10.02, 4.48], [4.87, 5.88, 0.24], [9.15, 3.41, 4.0], [3.54, 10.13, 6.36], [3.6, 11.06, 3.06], [6.54, 4.5, 7.05], [9.05, 7.25, 4.54]], "Zr": [[7.38, 3.36, 10.18], [5.99, 1.74, 5.43], [3.01, 7.0, 2.98], [4.9, 1.53, 10.7], [0.52, 7.95, 9.91], [9.48, 5.54, 8.28], [9.35, 2.33, 7.58]]}}, "density": {"method": "The volume that VASP's r²SCAN+rVV10 gave after the learned potential's quench.", "known_error": "It was 4% from the measured density (root mean square) in 45 oxide glasses and dense films.", "g_per_cm3": 7.33}, "thermal_conductivity": {"method": "Calculated by the harmonic theory of Allen and Feldman, in r²SCAN+rVV10 without spin, by our plane-wave PAW DFT code. That relaxed the cell's atoms again at its volume, to 0.003 eV/Å, and found its force constants by perturbation theory, at 500 eV and Γ. They were interpolated to 4×4×4 wavevectors, with the long-ranged forces of the Born charges. A mode's diffusivity sums its couplings to the others by the heat flux, and we gave that sum's delta function a Gaussian's standard deviation of 1.1 meV, which is four spacings of the lower half of the modes. The modes have Bose–Einstein statistics, and the structure is frozen at every temperature. Anharmonicity, the long free paths of sound waves, any electrons' heat and a film's interfaces are left out.", "known_error": "It usually reads low, and it failed its check on films. For about 55 bulk oxide glasses at room temperature, it gave a median 0.8 of the measured value, and 0.65 to 1.1 for eight in ten. About a quarter of those were measured as diffusivities, which we multiplied by our own heat capacities. For 19 oxide and nitride films the median was 0.8 too, but that range was 0.5 to 1.6, and it predicted the changes between one laboratory's films no better than assuming none. In–Zn and In–Ga–Zn oxides read 0.45 to 0.75, and no oxide of Hf or Zr could be checked. Other temperatures are nearly unchecked, and the cold values can be much lower still, as Si₃N₄'s was at 100 K.", "at_300_k_w_per_m_k": 0.812, "along_x_y_and_z_at_300_k_w_per_m_k": [0.827, 0.835, 0.775], "by_temperature_w_per_m_k": {"100 K": 0.421, "150 K": 0.57, "200 K": 0.679, "250 K": 0.757, "300 K": 0.812, "400 K": 0.881, "500 K": 0.918, "600 K": 0.941}}, "dielectric_response": {"method": "Perturbation theory in r²SCAN+rVV10 by our DFT code, on a shifted 2×2×2 mesh, with the ions' part from the harmonic modes at Γ. One soft mode can dominate that part in a cell.", "known_error": "These weren't themselves checked against measurements. In 356 oxide cells both constants were a median 2% above those of a method in VASP, whose static constant erred by about 25% against measured oxides. That one was 1.6 to 1.8 times too high for five of nine films with much La or Zr, and only 0.4 to 0.6 of the four highest measured constants, those of Nb₂O₅, SrTa₂O₆, LaLuO₃ and a bismuth borate.", "electronic_dielectric_constant": 4.79, "static_dielectric_constant": 21.5, "mean_born_charges_e": {"Hf": 4.65, "N": -3.13, "O": -2.56, "Y": 3.89, "Zr": 4.9}}, "run_times": ["r²SCAN+rVV10 relaxation, perturbation theory with a field and Allen–Feldman sums in our DFT code (101 atoms): 848 s on 16 vCPUs (AMD EPYC)."]}